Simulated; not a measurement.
{"formula": "CuSbS3", "space_group": "R-3", "property": "relaxed structure and formation energy", "method": {"name": "r²SCAN+rVV10", "program": "dft", "known_error": "On layered crystals in our tests, it missed measured formation enthalpies by 0.08 eV per atom and volumes by 1.9% on average. Its competing phases and elements may have used one too. Put on one zero, their energies agreed within 0.13 meV per atom in nine of ten, but about one magnetic run in fifty ended in another state."}, "notes": ["A learned potential took the relaxation's first steps, and DFT finished it. No distortion of lower symmetry was looked for, except any that an order of spins or orbitals brings, so the crystal may be unstable against one.", "The values with spin–orbit coupling rest on a further run, with no atom moved. All the others leave it out.", "The hull is built from a list of measured and predicted phases of these elements, in the same method. Most of those were relaxed by a learned potential and then loosely by DFT, which in a few left the potential's cell as it was.", "In our tests the cohesive energies of 22 transition metals missed by 0.4 eV per atom on average, and a compound carries its elements' errors in proportion.", "The formation energy is relative to fcc Cu, rhombohedral Sb and orthorhombic S₈.", "r²SCAN+rVV10 puts Cu's and Ag's filled d levels too high, so such a compound's gap is typically 0.6 to 1.1 eV too narrow, and can close."], "caution": "Some of these results are doubtful; see the notes after them.", "structure": {"cell": {"a": 6.282, "c": 18.16}, "sites": [["Cu", "6c", 0, 0, 0.0752], ["Sb", "6c", 0, 0, 0.3345], ["S", "18f", 0.0033, 0.3522, 0.9168]], "relaxed_in": "r²SCAN+rVV10", "before_relaxation": {"source": "a calculated one from the Alexandria database", "space_group": "R-3", "cell": {"a": 6.34, "c": 20.318}, "sites": [["Cu", "6c", 0, 0, 0.0676], ["Sb", "6c", 0, 0, 0.3337], ["S", "18f", 0.0011, 0.3508, 0.9246]]}}, "values": {"formation_energy_eV_per_atom": -0.247, "energy_above_hull_meV_per_atom": 38, "cohesive_energy_eV_per_atom": 3.48, "band_gap_eV": 0.29, "gap_is_direct": false, "least_direct_gap_eV": 0.33, "density_g_per_cm3": 4.52, "volume_Å3_per_atom": 20.69, "magnetic_order": "none", "formation_energy_with_spin_orbit_eV_per_atom": -0.242, "band_gap_with_spin_orbit_eV": 0.27, "least_direct_gap_with_spin_orbit_eV": 0.31, "dimensions_of_bonding": 2, "is_polar": false, "nearest_neighbours_Å": {"Cu–S": 2.21, "Sb–S": 2.54}, "neighbours": {"Cu": "3 S at 2.21 Å and 1 Cu at 2.73 Å [CuS₃ trigonal plane]", "Sb": "6 S at 2.54 Å [SbS₆ octahedron, angles 87 to 95°]", "S": "1 Cu at 2.21 Å and 2 Sb at 2.54 Å"}, "shortest_distances_of_other_pairs_Å": {"Sb–Sb": 3.63, "Cu–Sb": 3.87}, "lowest_mixture_of_other_formulas": [{"formula": "Sb2S3", "space_group": "Pnma", "share_of_atoms": 0.417, "formation_energy_eV_per_atom": -0.319, "structure_is_from": "the Materials Project"}, {"formula": "CuS2", "space_group": "Pnnm", "share_of_atoms": 0.375, "formation_energy_eV_per_atom": -0.214, "structure_is_from": "the Materials Project"}, {"formula": "Cu9Sb4S12", "space_group": "R3", "share_of_atoms": 0.208, "formation_energy_eV_per_atom": -0.347, "structure_is_by_analogy": true}], "energy_above_that_mixture_meV_per_atom": 38}, "notes_on_the_results": {"notes": ["With a gap as narrow as this crystal's, r²SCAN+rVV10 can put the wrong valley lowest, as it does in Ge.", "Through its 3 S, Cu shares corners with 6 Sb. Through its 6 S, Sb shares edges with 3 Sb, and corners with 6 Cu.", "The strongest bonds, judged by their lengths, form layers, and the shortest contact between those is S–S at 3.66 Å.", "Learned potentials relaxed some other structures of this formula and put them higher, and DFT didn't calculate them. The nearest is in space group P4_2/mnm, and is estimated to lie about 85 meV per atom higher.", "The relaxed crystal is itself among the listed phases, one from Alexandria.", "No moments survive from a start with parallel spins.", "The band gap is indirect, from the zone-boundary point k = (0, 0, 1.5) to Γ. The least direct gap lies at Γ. Here k is in the reciprocal axes of the conventional cell.", "Spin–orbit coupling changes the gap by at most a third, and on average narrows the direct gaps by under a third of the least one, so the bands are taken not to be inverted by it."]}, "run_times": {"relaxation_and_ground_state": ["The learned potential PET-MAD, first guess at the structure, which DFT may not use (10 atoms): 11 s on 4 vCPUs (Intel Xeon).", "r²SCAN+rVV10 single point, 4 runs (10 atoms, 4×4×4 k-mesh): from 3 s (light settings) to 8 s (spin-polarised) on 4 vCPUs, summing to 23 s.", "r²SCAN+rVV10 single point (10 atoms, 200 k-points): 3 s on one H100 GPU.", "r²SCAN+rVV10 relaxation, 2 runs (10 atoms): 13 s (200 k-points, 2 steps) and 16 s (98 k-points, 7 steps) on 4 vCPUs (Intel Xeon).", "r²SCAN+rVV10 single point with band energies, 2 runs (10 atoms, 100 k-points): 8 s (bands at 13 k-points) and 13 s (bands at 112 k-points) on 4 vCPUs.", "r²SCAN+rVV10+SOC single point with band energies (10 atoms, 4×4×4 k-mesh, bands at 10 k-points): 12 s on 4 vCPUs (AMD EPYC 9R45).", "r²SCAN+rVV10+SOC single point with band energies (10 atoms, 4×4×4 k-mesh, with a search for the band edges over many further k-points): 4 s on 16 vCPUs (AMD EPYC).", "Together these used 7.5 vCPU-minutes and 3 s of an H100."]}}